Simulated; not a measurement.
{"material": "amorphous Al₀.₇Si₀.₃O₁.₆₅ on Si", "family": "amorphous insulators on silicon, germanium and other cubic channels", "design": {"channel": "Si", "host": "Al", "guest": "Si", "share": 0.3, "nitrogen": 0}, "what": "one periodic stack of amorphous Al₀.₇Si₀.₃O₁.₆₅ and Si(001), with two interfaces", "formula": "Al36O100Si103", "method": "A stack is periodic, with two abrupt interfaces on Si(001), and has no native oxide, interlayer, hydrogen or fixed charge. The insulator has just enough extra anions to take the electrons of the faces' cut bonds. The insulator was melted and quenched between the faces by the learned potential PET-MAD, with every mass set to 25 u, under restraints that keep the channel whole, its back bonds free of anions, the anions apart and the film unpolarised. Then r²SCAN relaxed it for up to about eight steps at one k-point, with the channel's inner planes held, and lined up the two sides by the potentials at their atoms. The insulator's edges are medians over 6 cells of the glass alone, which PET-MAD quenched and r²SCAN relaxed. They are from PBE0 with 1/ε∞ of exact exchange, in one snapshot of PET-MAD's zero-point and 300 K vibrations. The channel's edges are HSE06's at r²SCAN's lattice, with the valence edge raised as spin–orbit coupling raises r²SCAN's. The code is our DFT code, but for the channel's lattice and spin–orbit shift and the glass's ε∞, which are VASP's.", "check_against_measurements": {"summary": "This method failed its check, against internal photoemission from one group on 12 channels and photoemission from seven groups on silicon. Between channels, a change in the insulator's conduction edge over the channel's valence edge was 0.68 eV off (root mean square), where 0.5 was allowed and predicting no change gives 0.70. A change of insulator was 0.69 eV off for electrons, against 0.64, and 0.87 for holes, against 0.92. Without silica, both were about twice as far off as predicting no change. Against internal photoemission, the conduction edges of insulators other than silica lay 0.5 eV too low on silicon, on average, and 0.5 eV too high on germanium. Barriers for holes were 0.7 eV too high on average, and Al₂O₃'s and HfO₂'s on silicon 0.9 to 2.3 eV too high. Nine of the alloy channels weren't compared, SiGe among them. The channel's gap, which the barrier for electrons subtracts, is unchecked, as are the density, the permittivity and the bonds.", "properties": {}}, "caveats": ["The potential feels no long-range field, and it sets where the ions near the interface end up, and so the interface's dipole. Melting eight pairs again in r²SCAN moved their mean barriers by up to 0.7 eV, and the standard errors leave that out.", "A stack has a gap if r²SCAN gives it over 0.3 eV at its one k-point. The others are averaged in, and the mean is unsound if they are the majority.", "By our own rule, a cell is partly crystallised if its cations' strongest Bragg peak is over half a perfect crystal's. Glassy ones have 0.15 to 0.4 of it, and some lie between.", "The hybrid's gaps of these glasses can miss those of real films by about 2 eV either way. Silica's is 9.9 eV against a measured 8.9 (Afanas'ev and Stesmans, 2000)."], "why_null": "On silicon, melts by this potential put the conduction edges of Al₂O₃, AlN and ZrO₂ 0.9 to 1.7 eV below those from internal photoemission, so such melts' barriers are left null where the cations are mostly Al or mostly Zr.", "against_photoemission": "This very pair wasn't compared. In the check's Al₂O₃ on Si, the insulator's conduction edge over the channel's valence edge is 1.37 eV below the median of 4 series of measurements (whose values span 0.6 eV), and the barrier for holes is 1.87 eV above the median of 6 series of measurements (whose values span 1.0 eV). This design may miss by another amount.", "this_stack": {"electron_barrier_ev": null, "hole_barrier_ev": null, "r2scan_gap_at_one_k_point_ev": 1.274}, "mean_of_all_stacks": {"electron_barrier_ev": null, "hole_barrier_ev": null, "percent_with_a_gap": 100.0}, "partly_crystallised": false, "strongest_bragg_peak_of_the_cations": 0.21, "mean_atom_of_the_channel_faces": {"bonds_to_insulator_anions": 2.0, "bonds_to_insulator_cations": 0.0, "bonds_along_the_face": 0.0, "share_with_under_four_bonds": 0.0}, "largest_force_left_ev_angstrom": 0.122, "quench_ps": 13.8, "structure_from_learned_potential": {"lattice_angstrom": [[10.88, 0.0, 0.0], [0.0, 10.88, 0.0], [0.0, 0.0, 32.18]], "sites_fractional": [["Si", 0.9625, 0.9893, 0.4254], ["Si", 0.2641, 0.28, 0.4234], ["Si", 0.9751, 0.4636, 0.4219], ["Si", 0.2658, 0.7753, 0.4205], ["Si", 0.48, 0.9806, 0.4138], ["Si", 0.7582, 0.263, 0.4302], ["Si", 0.4662, 0.4889, 0.4223], ["Si", 0.7679, 0.7722, 0.4226], ["Si", 0.1208, 0.3711, 0.3783], ["Si", 0.3691, 0.1335, 0.3804], ["Si", 0.1138, 0.8827, 0.3837], ["Si", 0.3635, 0.6254, 0.3785], ["Si", 0.619, 0.3758, 0.3857], ["Si", 0.8599, 0.1258, 0.3819], ["Si", 0.6265, 0.8698, 0.3771], ["Si", 0.8752, 0.6224, 0.3836], ["Si", 0.9945, 0.2435, 0.3385], ["Si", 0.2447, 0.0019, 0.3394], ["Si", 0.9997, 0.7484, 0.3401], ["Si", 0.2438, 0.4983, 0.3369], ["Si", 0.5016, 0.2519, 0.3393], ["Si", 0.7472, 0.0, 0.337], ["Si", 0.4976, 0.7446, 0.3372], ["Si", 0.7468, 0.499, 0.3408], ["Si", 0.125, 0.125, 0.2958], ["Si", 0.375, 0.375, 0.2958], ["Si", 0.125, 0.625, 0.2958], ["Si", 0.375, 0.875, 0.2958], ["Si", 0.625, 0.125, 0.2958], ["Si", 0.875, 0.375, 0.2958], ["Si", 0.625, 0.625, 0.2958], ["Si", 0.875, 0.875, 0.2958], ["Si", 0.0, 0.0, 0.2536], ["Si", 0.25, 0.25, 0.2536], ["Si", 0.0, 0.5, 0.2536], ["Si", 0.25, 0.75, 0.2536], ["Si", 0.5, 0.0, 0.2536], ["Si", 0.75, 0.25, 0.2536], ["Si", 0.5, 0.5, 0.2536], ["Si", 0.75, 0.75, 0.2536], ["Si", 0.125, 0.375, 0.2113], ["Si", 0.375, 0.125, 0.2113], ["Si", 0.125, 0.875, 0.2113], ["Si", 0.375, 0.625, 0.2113], ["Si", 0.625, 0.375, 0.2113], ["Si", 0.875, 0.125, 0.2113], ["Si", 0.625, 0.875, 0.2113], ["Si", 0.875, 0.625, 0.2113], ["Si", 0.0, 0.25, 0.169], ["Si", 0.25, 0.0, 0.169], ["Si", 0.0, 0.75, 0.169], ["Si", 0.25, 0.5, 0.169], ["Si", 0.5, 0.25, 0.169], ["Si", 0.75, 0.0, 0.169], ["Si", 0.5, 0.75, 0.169], ["Si", 0.75, 0.5, 0.169], ["Si", 0.125, 0.125, 0.1268], ["Si", 0.375, 0.375, 0.1268], ["Si", 0.125, 0.625, 0.1268], ["Si", 0.375, 0.875, 0.1268], ["Si", 0.625, 0.125, 0.1268], ["Si", 0.875, 0.375, 0.1268], ["Si", 0.625, 0.625, 0.1268], ["Si", 0.875, 0.875, 0.1268], ["Si", 0.0041, 0.9973, 0.0841], ["Si", 0.2491, 0.2524, 0.0835], ["Si", 0.0066, 0.4961, 0.0836], ["Si", 0.2511, 0.7484, 0.0835], ["Si", 0.5078, 0.9938, 0.0837], ["Si", 0.7505, 0.2484, 0.0841], ["Si", 0.5046, 0.4998, 0.0842], ["Si", 0.7518, 0.7452, 0.0841], ["Si", 0.1239, 0.3747, 0.0365], ["Si", 0.3862, 0.1282, 0.0453], ["Si", 0.1382, 0.8806, 0.0401], ["Si", 0.3775, 0.6221, 0.0418], ["Si", 0.6353, 0.3797, 0.0414], ["Si", 0.8701, 0.1172, 0.0425], ["Si", 0.6303, 0.8653, 0.0396], ["Si", 0.8837, 0.6226, 0.043], ["Si", 0.0166, 0.2122, 0.0002], ["Si", 0.2525, 0.0329, 0.9995], ["Si", 0.9842, 0.7742, 0.0037], ["Si", 0.2789, 0.4816, 0.9968], ["Si", 0.4849, 0.273, 0.0035], ["Si", 0.7711, 0.9743, 0.9973], ["Si", 0.4906, 0.7521, 0.9978], ["Si", 0.7871, 0.4799, 0.9986], ["Si", 0.2266, 0.5514, 0.9011], ["Al", 0.4757, 0.1633, 0.8427], ["O", 0.8042, 0.157, 0.5534], ["O", 0.3657, 0.397, 0.6759], ["O", 0.8738, 0.382, 0.9723], ["O", 0.9423, 0.9277, 0.601], ["O", 0.4943, 0.4558, 0.7409], ["Al", 0.3855, 0.762, 0.8553], ["O", 0.353, 0.9367, 0.5242], ["O", 0.2443, 0.7386, 0.4686], ["O", 0.5666, 0.4921, 0.6115], ["O", 0.9935, 0.8861, 0.7484], ["Al", 0.2456, 0.3605, 0.7841], ["O", 0.979, 0.1813, 0.9489], ["O", 0.8001, 0.4177, 0.5779], ["Al", 0.0118, 0.3087, 0.6463], ["Al", 0.2106, 0.161, 0.7086], ["O", 0.1994, 0.7556, 0.7301], ["O", 0.2947, 0.0455, 0.9513], ["Si", 0.9689, 0.7927, 0.6207], ["Al", 0.5123, 0.9535, 0.5059], ["Al", 0.1291, 0.5716, 0.6374], ["O", 0.735, 0.247, 0.9073], ["O", 0.1822, 0.4621, 0.5336], ["O", 0.6007, 0.296, 0.5446], ["Al", 0.4223, 0.4605, 0.6269], ["Al", 0.8588, 0.0656, 0.6042], ["O", 0.1471, 0.0811, 0.535], ["O", 0.9714, 0.8345, 0.8982], ["O", 0.4515, 0.8746, 0.8891], ["O", 0.9509, 0.2091, 0.6085], ["Al", 0.4544, 0.4527, 0.8619], ["Al", 0.6145, 0.878, 0.7476], ["Al", 0.0845, 0.1669, 0.4953], ["O", 0.9047, 0.8793, 0.8212], ["O", 0.6077, 0.0481, 0.5341], ["O", 0.5132, 0.9715, 0.6436], ["O", 0.0487, 0.4939, 0.4651], ["Si", 0.0405, 0.0245, 0.7602], ["O", 0.9877, 0.2793, 0.8826], ["Al", 0.9016, 0.5467, 0.5881], ["O", 0.1188, 0.0314, 0.7141], ["O", 0.8666, 0.8774, 0.4376], ["O", 0.5894, 0.075, 0.8689], ["O", 0.1163, 0.6421, 0.8893], ["Al", 0.9079, 0.5378, 0.7994], ["Si", 0.6467, 0.9799, 0.6642], ["O", 0.7916, 0.6493, 0.8059], ["O", 0.3754, 0.8776, 0.4243], ["O", 0.764, 0.8053, 0.7436], ["O", 0.9538, 0.4849, 0.8472], ["O", 0.0986, 0.7161, 0.6166], ["O", 0.867, 0.6899, 0.6082], ["Si", 0.6224, 0.593, 0.9285], ["Al", 0.3367, 0.7761, 0.5102], ["O", 0.8853, 0.0522, 0.8829], ["O", 0.5365, 0.0179, 0.458], ["Si", 0.0595, 0.3855, 0.8548], ["Si", 0.0471, 0.4591, 0.5135], ["O", 0.0404, 0.7095, 0.9622], ["O", 0.5124, 0.5686, 0.4625], ["O", 0.264, 0.847, 0.8344], ["Al", 0.1339, 0.6148, 0.7402], ["O", 0.3949, 0.302, 0.6068], ["O", 0.9576, 0.1442, 0.759], ["O", 0.3785, 0.372, 0.9889], ["O", 0.7296, 0.555, 0.9597], ["O", 0.2723, 0.5233, 0.6096], ["O", 0.6461, 0.5786, 0.5301], ["O", 0.8235, 0.6018, 0.6928], ["O", 0.3732, 0.3977, 0.8148], ["Si", 0.8755, 0.9038, 0.8684], ["O", 0.9203, 0.3314, 0.6902], ["O", 0.411, 0.4516, 0.5454], ["Al", 0.3147, 0.258, 0.6497], ["Al", 0.7225, 0.0703, 0.9022], ["Al", 0.5834, 0.9143, 0.8499], ["O", 0.4772, 0.8151, 0.7338], ["Al", 0.3513, 0.773, 0.7066], ["O", 0.9939, 0.0692, 0.4661], ["O", 0.881, 0.8738, 0.9878], ["O", 0.728, 0.8973, 0.8774], ["O", 0.3544, 0.5943, 0.8738], ["Al", 0.3574, 0.9892, 0.6454], ["O", 0.4767, 0.2921, 0.8758], ["O", 0.3721, 0.1678, 0.5325], ["O", 0.969, 0.8163, 0.673], ["O", 0.4042, 0.8595, 0.9804], ["O", 0.6304, 0.0199, 0.7157], ["O", 0.5073, 0.7804, 0.5035], ["O", 0.111, 0.3425, 0.8108], ["Al", 0.8748, 0.2715, 0.7421], ["Si", 0.2917, 0.5333, 0.5567], ["O", 0.7229, 0.0275, 0.9538], ["O", 0.7253, 0.2389, 0.7504], ["O", 0.5807, 0.4894, 0.8258], ["O", 0.3397, 0.1235, 0.6773], ["O", 0.1811, 0.4204, 0.883], ["O", 0.0008, 0.3092, 0.5217], ["O", 0.7395, 0.0703, 0.6391], ["Al", 0.5193, 0.383, 0.7875], ["O", 0.7048, 0.8439, 0.6651], ["Al", 0.6309, 0.1194, 0.763], ["O", 0.2944, 0.0358, 0.5985], ["O", 0.9616, 0.5505, 0.5385], ["O", 0.1911, 0.2368, 0.4639], ["Al", 0.3514, 0.9076, 0.932], ["O", 0.5449, 0.2252, 0.9609], ["O", 0.004, 0.646, 0.7719], ["O", 0.1564, 0.2582, 0.6636], ["O", 0.1426, 0.0231, 0.7953], ["O", 0.0794, 0.55, 0.6919], ["O", 0.1427, 0.0424, 0.8747], ["O", 0.7066, 0.7162, 0.4648], ["O", 0.0162, 0.4584, 0.6197], ["O", 0.5323, 0.2195, 0.7937], ["O", 0.2178, 0.8261, 0.921], ["Al", 0.1094, 0.867, 0.7016], ["Si", 0.2269, 0.9928, 0.836], ["Al", 0.028, 0.1217, 0.8978], ["Al", 0.9232, 0.4913, 0.7061], ["O", 0.2531, 0.5005, 0.749], ["Al", 0.8776, 0.2963, 0.9271], ["Si", 0.2855, 0.0579, 0.5494], ["O", 0.1344, 0.1242, 0.0016], ["O", 0.6147, 0.9747, 0.7937], ["O", 0.5318, 0.6794, 0.955], ["O", 0.2558, 0.5393, 0.9498], ["Si", 0.0872, 0.7621, 0.9178], ["Al", 0.6408, 0.4585, 0.5657], ["O", 0.5365, 0.757, 0.8288], ["Al", 0.5819, 0.3039, 0.9172], ["Si", 0.6777, 0.1734, 0.5247], ["O", 0.8686, 0.3649, 0.4371], ["O", 0.6777, 0.6463, 0.8869], ["Si", 0.5962, 0.6567, 0.4918], ["O", 0.2583, 0.2493, 0.7477], ["O", 0.3681, 0.3829, 0.4375], ["O", 0.3072, 0.6751, 0.5489], ["Si", 0.3753, 0.4944, 0.7156], ["O", 0.2697, 0.876, 0.672], ["O", 0.371, 0.6195, 0.6888], ["O", 0.7177, 0.2147, 0.4777], ["Al", 0.8901, 0.7806, 0.7793], ["Al", 0.4357, 0.2943, 0.5539], ["O", 0.3496, 0.0751, 0.8344], ["Al", 0.6524, 0.6372, 0.834], ["O", 0.5474, 0.4666, 0.9137], ["Al", 0.8101, 0.7583, 0.6919], ["Al", 0.8937, 0.2888, 0.5641], ["O", 0.9038, 0.4293, 0.7584]]}, "structure_after_r2scan": {"lattice_angstrom": [[10.88, 0.0, 0.0], [0.0, 10.88, 0.0], [0.0, 0.0, 32.18]], "sites_fractional": [["Si", 0.9638, 0.9903, 0.4252], ["Si", 0.2664, 0.2825, 0.423], ["Si", 0.9765, 0.4659, 0.421], ["Si", 0.2679, 0.7771, 0.4207], ["Si", 0.4805, 0.9824, 0.4145], ["Si", 0.7616, 0.2661, 0.4291], ["Si", 0.4676, 0.4911, 0.4221], ["Si", 0.7702, 0.7744, 0.4225], ["Si", 0.1218, 0.3722, 0.3782], ["Si", 0.3702, 0.1345, 0.3807], ["Si", 0.1155, 0.8835, 0.3841], ["Si", 0.3649, 0.6276, 0.3787], ["Si", 0.6201, 0.3776, 0.3859], ["Si", 0.8614, 0.1267, 0.3819], ["Si", 0.6264, 0.8711, 0.3778], ["Si", 0.8763, 0.6249, 0.3835], ["Si", 0.9954, 0.2442, 0.3382], ["Si", 0.246, 0.0025, 0.3394], ["Si", 0.0012, 0.75, 0.3397], ["Si", 0.2453, 0.4995, 0.3367], ["Si", 0.5023, 0.2526, 0.3392], ["Si", 0.7476, 0.0004, 0.337], ["Si", 0.4988, 0.7459, 0.3371], ["Si", 0.7481, 0.4998, 0.3405], ["Si", 0.125, 0.125, 0.2958], ["Si", 0.375, 0.375, 0.2958], ["Si", 0.125, 0.625, 0.2958], ["Si", 0.375, 0.875, 0.2958], ["Si", 0.625, 0.125, 0.2958], ["Si", 0.875, 0.375, 0.2958], ["Si", 0.625, 0.625, 0.2958], ["Si", 0.875, 0.875, 0.2958], ["Si", 0.0, 0.0, 0.2536], ["Si", 0.25, 0.25, 0.2536], ["Si", 0.0, 0.5, 0.2536], ["Si", 0.25, 0.75, 0.2536], ["Si", 0.5, 0.0, 0.2536], ["Si", 0.75, 0.25, 0.2536], ["Si", 0.5, 0.5, 0.2536], ["Si", 0.75, 0.75, 0.2536], ["Si", 0.125, 0.375, 0.2113], ["Si", 0.375, 0.125, 0.2113], ["Si", 0.125, 0.875, 0.2113], ["Si", 0.375, 0.625, 0.2113], ["Si", 0.625, 0.375, 0.2113], ["Si", 0.875, 0.125, 0.2113], ["Si", 0.625, 0.875, 0.2113], ["Si", 0.875, 0.625, 0.2113], ["Si", 0.0, 0.25, 0.169], ["Si", 0.25, 0.0, 0.169], ["Si", 0.0, 0.75, 0.169], ["Si", 0.25, 0.5, 0.169], ["Si", 0.5, 0.25, 0.169], ["Si", 0.75, 0.0, 0.169], ["Si", 0.5, 0.75, 0.169], ["Si", 0.75, 0.5, 0.169], ["Si", 0.125, 0.125, 0.1268], ["Si", 0.375, 0.375, 0.1268], ["Si", 0.125, 0.625, 0.1268], ["Si", 0.375, 0.875, 0.1268], ["Si", 0.625, 0.125, 0.1268], ["Si", 0.875, 0.375, 0.1268], ["Si", 0.625, 0.625, 0.1268], ["Si", 0.875, 0.875, 0.1268], ["Si", 0.0029, 0.9985, 0.0846], ["Si", 0.2488, 0.2533, 0.0838], ["Si", 0.0048, 0.4981, 0.0836], ["Si", 0.2515, 0.7486, 0.0838], ["Si", 0.5068, 0.9949, 0.0842], ["Si", 0.7498, 0.2488, 0.0845], ["Si", 0.5038, 0.5, 0.0843], ["Si", 0.7517, 0.7455, 0.0842], ["Si", 0.1235, 0.3768, 0.0373], ["Si", 0.3848, 0.1278, 0.0454], ["Si", 0.1362, 0.881, 0.0412], ["Si", 0.3775, 0.6227, 0.0419], ["Si", 0.6326, 0.3781, 0.0413], ["Si", 0.8697, 0.119, 0.0429], ["Si", 0.6311, 0.869, 0.0405], ["Si", 0.8815, 0.623, 0.0417], ["Si", 0.012, 0.2196, 0.0014], ["Si", 0.2449, 0.0356, 0.0014], ["Si", 0.9843, 0.7771, 0.0043], ["Si", 0.2776, 0.4822, 0.9977], ["Si", 0.4818, 0.2725, 0.0034], ["Si", 0.772, 0.9765, 0.9983], ["Si", 0.4986, 0.7493, 0.9998], ["Si", 0.7876, 0.4722, 0.9992], ["Si", 0.2243, 0.5538, 0.9015], ["Al", 0.4771, 0.1666, 0.8425], ["O", 0.8075, 0.1583, 0.5528], ["O", 0.3665, 0.3991, 0.6745], ["O", 0.8822, 0.3657, 0.9786], ["O", 0.9449, 0.9314, 0.6009], ["O", 0.4913, 0.4558, 0.7403], ["Al", 0.3826, 0.7675, 0.8568], ["O", 0.3553, 0.9367, 0.5242], ["O", 0.2449, 0.736, 0.4687], ["O", 0.5726, 0.489, 0.6121], ["O", 0.9946, 0.8885, 0.7483], ["Al", 0.2442, 0.36, 0.7841], ["O", 0.9797, 0.1802, 0.9494], ["O", 0.8042, 0.4203, 0.5766], ["Al", 0.0142, 0.3118, 0.6451], ["Al", 0.2122, 0.1627, 0.7079], ["O", 0.1998, 0.7581, 0.7304], ["O", 0.2859, 0.0387, 0.9529], ["Si", 0.9722, 0.7957, 0.62], ["Al", 0.5151, 0.9547, 0.5056], ["Al", 0.1326, 0.5746, 0.6367], ["O", 0.734, 0.2508, 0.9088], ["O", 0.1883, 0.4634, 0.532], ["O", 0.6043, 0.2962, 0.5442], ["Al", 0.4257, 0.4583, 0.6246], ["Al", 0.8607, 0.0693, 0.6026], ["O", 0.1491, 0.0842, 0.5351], ["O", 0.9748, 0.8401, 0.8977], ["O", 0.4524, 0.8801, 0.8894], ["O", 0.9522, 0.2125, 0.6077], ["Al", 0.4516, 0.4566, 0.862], ["Al", 0.6158, 0.8808, 0.7472], ["Al", 0.088, 0.1678, 0.4943], ["O", 0.903, 0.8821, 0.8211], ["O", 0.6126, 0.0474, 0.5342], ["O", 0.5155, 0.9751, 0.643], ["O", 0.0522, 0.4966, 0.4641], ["Si", 0.0418, 0.027, 0.7595], ["O", 0.9871, 0.2843, 0.884], ["Al", 0.9051, 0.5492, 0.5866], ["O", 0.1223, 0.032, 0.7139], ["O", 0.867, 0.88, 0.4385], ["O", 0.591, 0.0787, 0.8687], ["O", 0.1105, 0.6405, 0.8897], ["Al", 0.906, 0.5403, 0.7982], ["Si", 0.6491, 0.983, 0.6634], ["O", 0.7901, 0.6518, 0.8054], ["O", 0.3768, 0.8798, 0.4277], ["O", 0.7653, 0.8093, 0.7431], ["O", 0.9541, 0.4864, 0.8455], ["O", 0.1026, 0.7201, 0.6166], ["O", 0.8714, 0.6923, 0.6072], ["Si", 0.6318, 0.5866, 0.9286], ["Al", 0.3402, 0.7767, 0.5089], ["O", 0.8856, 0.0564, 0.883], ["O", 0.5377, 0.023, 0.4585], ["Si", 0.0587, 0.3868, 0.8547], ["Si", 0.0524, 0.4608, 0.5121], ["O", 0.0446, 0.7173, 0.9624], ["O", 0.5135, 0.569, 0.4632], ["O", 0.2655, 0.8528, 0.8333], ["Al", 0.134, 0.6168, 0.7396], ["O", 0.3988, 0.2996, 0.6064], ["O", 0.9602, 0.1476, 0.757], ["O", 0.3773, 0.3734, 0.9889], ["O", 0.7429, 0.5196, 0.9529], ["O", 0.2746, 0.5239, 0.6089], ["O", 0.648, 0.5814, 0.5304], ["O", 0.8253, 0.6063, 0.6926], ["O", 0.3711, 0.4009, 0.8146], ["Si", 0.8762, 0.9082, 0.8685], ["O", 0.9224, 0.3349, 0.689], ["O", 0.4157, 0.452, 0.5473], ["Al", 0.3165, 0.259, 0.6489], ["Al", 0.7225, 0.0742, 0.9031], ["Al", 0.5834, 0.9174, 0.8506], ["O", 0.4789, 0.8168, 0.7333], ["Al", 0.3514, 0.7754, 0.7068], ["O", 0.9969, 0.0691, 0.4662], ["O", 0.8815, 0.8761, 0.9877], ["O", 0.7288, 0.9005, 0.8778], ["O", 0.3517, 0.5988, 0.8741], ["Al", 0.3595, 0.9908, 0.6448], ["O", 0.4773, 0.2957, 0.875], ["O", 0.3756, 0.1671, 0.5323], ["O", 0.9707, 0.8192, 0.6725], ["O", 0.4113, 0.8489, 0.9785], ["O", 0.6309, 0.0221, 0.715], ["O", 0.5111, 0.782, 0.5036], ["O", 0.1109, 0.3383, 0.8114], ["Al", 0.876, 0.2742, 0.7405], ["Si", 0.2953, 0.5352, 0.5558], ["O", 0.7242, 0.03, 0.9545], ["O", 0.7276, 0.2383, 0.7491], ["O", 0.5775, 0.4947, 0.8255], ["O", 0.3408, 0.125, 0.6767], ["O", 0.1815, 0.4232, 0.8821], ["O", 0.0055, 0.3117, 0.5211], ["O", 0.7436, 0.0729, 0.6388], ["Al", 0.5168, 0.3871, 0.7875], ["O", 0.7067, 0.847, 0.6645], ["Al", 0.6307, 0.1221, 0.7625], ["O", 0.2959, 0.0357, 0.598], ["O", 0.9698, 0.5529, 0.5381], ["O", 0.1955, 0.2395, 0.4643], ["Al", 0.3516, 0.9064, 0.9331], ["O", 0.5381, 0.2249, 0.9599], ["O", 0.0029, 0.6485, 0.771], ["O", 0.1578, 0.2592, 0.6629], ["O", 0.1412, 0.0282, 0.7954], ["O", 0.0801, 0.5536, 0.6912], ["O", 0.1434, 0.0471, 0.8746], ["O", 0.7111, 0.7153, 0.465], ["O", 0.0191, 0.4618, 0.6191], ["O", 0.5339, 0.2236, 0.7934], ["O", 0.2248, 0.8194, 0.9173], ["Al", 0.1112, 0.8687, 0.7012], ["Si", 0.227, 0.998, 0.8357], ["Al", 0.0288, 0.1253, 0.8987], ["Al", 0.9238, 0.4943, 0.7049], ["O", 0.2504, 0.4999, 0.7484], ["Al", 0.877, 0.2965, 0.9293], ["Si", 0.2876, 0.0577, 0.5487], ["O", 0.1318, 0.1313, 0.003], ["O", 0.615, 0.9781, 0.7931], ["O", 0.5605, 0.672, 0.9609], ["O", 0.2533, 0.5389, 0.9501], ["Si", 0.0889, 0.764, 0.9173], ["Al", 0.6438, 0.4597, 0.5652], ["O", 0.5358, 0.7606, 0.83], ["Al", 0.5797, 0.3075, 0.9175], ["Si", 0.6809, 0.1732, 0.5235], ["O", 0.871, 0.368, 0.438], ["O", 0.681, 0.6468, 0.8871], ["Si", 0.5992, 0.6581, 0.4914], ["O", 0.2597, 0.2512, 0.747], ["O", 0.3693, 0.386, 0.438], ["O", 0.3131, 0.6769, 0.5486], ["Si", 0.3727, 0.4945, 0.7149], ["O", 0.2719, 0.8784, 0.672], ["O", 0.3672, 0.6217, 0.6895], ["O", 0.7218, 0.2165, 0.4771], ["Al", 0.8904, 0.7838, 0.7791], ["Al", 0.4398, 0.2934, 0.5531], ["O", 0.3494, 0.0809, 0.8335], ["Al", 0.6516, 0.6409, 0.8344], ["O", 0.5431, 0.4704, 0.9131], ["Al", 0.8114, 0.762, 0.6913], ["Al", 0.8968, 0.2912, 0.5625], ["O", 0.9032, 0.4319, 0.7571]]}, "definitions": "The barrier for holes is the channel's valence edge less the insulator's, and that for electrons is the insulator's conduction edge less the channel's. By our own rule, the glass's valence edge passes over one filled level for every 20 anions, which in oxides usually puts it 0.2 to 0.7 eV under the highest, and with nitrogen can put it further. Its conduction edge passes over up to as many empty levels that are spread over fewer than ten atoms.", "run_times": ["r²SCAN and HSE06 on the channel's crystal in our DFT code (8 atoms): 26 s on 16 vCPUs (Intel Xeon).", "melt, quench and vibrations of the glass with PET-MAD, 6 runs (122 atoms): 1,939 to 2,261 s each on 4 vCPUs (AMD EPYC, Intel Xeon).", "r²SCAN relaxation of the glass in our DFT code, 6 runs (122 atoms): 97 to 336 s each on 16 vCPUs (AMD EPYC, Intel Xeon).", "levels of the glass in our DFT code, once with HSE06 and twice with dielectric-dependent PBE0, 6 runs (122 atoms): 254 to 381 s each on 16 vCPUs (Intel Xeon).", "melt and quench of the insulator on the channel with PET-MAD, 10 runs (239 atoms): 559 to 1,452 s each on 16 vCPUs (AMD EPYC, Intel Xeon).", "r²SCAN relaxation of the stack in our DFT code, 10 runs (239 atoms): 75 to 259 s each on 16 vCPUs (AMD EPYC, Intel Xeon)."]}